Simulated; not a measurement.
{"formula": "PbZrO3", "space_group": "Pba2", "property": "Seebeck coefficient against doping and temperature", "of": {"carriers": "holes"}, "method": {"name": "Boltzmann equation at a constant relaxation time, on HSE06's bands with spin–orbit coupling, as our own script fitted them to its levels and r²SCAN's", "program": "The DFT code and BoltzTraP2 26.3.1", "known_error": "In our only tests with gaps over 1 eV in r²SCAN, on three oxides and TiCoSb, whose gaps reach 2.2 eV, it fell short of all 14 measured coefficients, typically by a third. Our checks add no k-points between the lines that a note describes, so a value can occasionally be off by several times what they show, above all where many bands cross near an edge, as in a supercell."}, "notes": ["Each mass is that of one parabolic band with as many holes and the same conductivity or Seebeck coefficient.", "The values without an axis are for grains of all orientations side by side.", "While one sign of carrier conducts, the coefficient depends on how the relaxation time changes with energy, and not on its length. The second set of values has scattering in proportion to the density of states, which in doped crystals missed measurements by more, nearly always falling short, and sometimes had the wrong sign.", "The highest power factor is sought among the dopings of 10¹⁷ to 10²¹ per cm³ that give the coefficient the carriers' own sign, and leave the Fermi level within 0.5 eV of the gap.", "Doping only moves the Fermi level in the static crystal's bands, which is crude at 10²¹ per cm³. Phonon drag and polarons are left out, and whether the crystal can be so doped or so heated isn't calculated.", "The remaining notes are on the crystal's structure and ground state.", "The gap in r²SCAN is typically 20 to 30% too narrow, by our tests.", "With spin–orbit coupling a gap in r²SCAN is usually too narrow, so it needn't be nearer the real one than the gap without."], "structure": {"cell": {"a": 5.948, "b": 11.8, "c": 4.185}, "sites": [["Pb", "4c", 0.1912, 0.1344, 0], ["Zr", "4c", 0.2386, 0.3781, 0.4515], ["O", "2a", 0, 0, 0.3893], ["O", "2b", 0, 0.5, 0.4171], ["O", "4c", 0.0307, 0.2394, 0.4129], ["O", "4c", 0.2162, 0.8655, 0.9325]], "relaxed_in": "r²SCAN", "starting_structure": "a calculated one from the Materials Project"}, "values": {"net_doping_per_cm3": [1e+18, 1e+19, 1e+20, 1e+21], "seebeck_coefficient_microvolt_per_K": {"300 K": [561, 364, 181, 53], "600 K": [657, 459, 265, 98], "900 K": [709, 510, 314, 133]}, "seebeck_coefficient_with_scattering_by_density_of_states_microvolt_per_K": {"300 K": [494, 298, 127, 27], "600 K": [595, 398, 208, 54], "900 K": [649, 451, 256, 80]}, "seebeck_coefficient_by_axis_microvolt_per_K": {"a": {"300 K": [553, 356, 175, 55], "600 K": [654, 456, 263, 99], "900 K": [708, 510, 314, 134]}, "b": {"300 K": [554, 357, 175, 48], "600 K": [648, 451, 257, 91], "900 K": [701, 502, 306, 127]}, "c": {"300 K": [582, 385, 196, 56], "600 K": [670, 472, 276, 102], "900 K": [718, 520, 323, 138]}}, "conductivity_over_relaxation_time_1e18_per_ohm_m_s": {"300 K": [0.036, 0.36, 3.5, 31], "600 K": [0.033, 0.33, 3.3, 28], "900 K": [0.029, 0.29, 2.9, 25]}, "conductivity_over_relaxation_time_by_axis_1e18_per_ohm_m_s": {"a": {"300 K": [0.037, 0.37, 3.5, 29], "600 K": [0.032, 0.32, 3.2, 27], "900 K": [0.029, 0.29, 2.8, 24]}, "b": {"300 K": [0.042, 0.42, 4.0, 31], "600 K": [0.036, 0.36, 3.5, 29], "900 K": [0.031, 0.31, 3.0, 25]}, "c": {"300 K": [0.029, 0.29, 3.1, 31], "600 K": [0.031, 0.31, 3.1, 29], "900 K": [0.029, 0.29, 2.9, 26]}}, "fermi_level_below_the_valence_band_top_eV": {"300 K": [-0.1, -0.04, 0.04, 0.19], "600 K": [-0.26, -0.14, -0.01, 0.18], "900 K": [-0.45, -0.27, -0.08, 0.15]}, "conductivity_mass_in_electron_masses": {"300 K": [0.78, 0.78, 0.8, 0.92], "600 K": [0.85, 0.85, 0.87, 0.99], "900 K": [0.96, 0.96, 0.97, 1.1]}, "seebeck_mass_in_electron_masses": {"300 K": [1.7, 1.7, 1.8, 1.8], "600 K": [1.8, 1.8, 1.8, 1.7], "900 K": [1.8, 1.8, 1.8, 1.7]}, "highest_power_factor_over_relaxation_time_1e10_W_per_m_K2_s": {"300 K": 13, "600 K": 31, "900 K": 47}, "doping_at_that_power_factor_per_cm3": {"300 K": 2e+20, "600 K": 4e+20, "900 K": 7e+20}, "seebeck_coefficient_at_that_power_factor_microvolt_per_K": {"300 K": 128, "600 K": 150, "900 K": 164}, "gap_of_these_bands_eV": 3.84}, "ground_state": {"method": "r²SCAN", "program": "dft", "energy_above_hull_meV_per_atom": 37, "magnetic_order": "none"}, "notes_on_the_results": {"notes": ["The bands are r²SCAN's, corrected by a fit to HSE06's own levels at 38 k-points. Near the edges the fit misses a point that is left out of it by about 7 meV, on average.", "The bands have a gap of 3.84 eV, against a gap of 3.23 eV in r²SCAN with spin–orbit coupling.", "Within 0.3 eV of their top, the valence bands have maxima at the zone-boundary point k = (0.5, 0, 0) (one valley, shared by 2 bands), at the zone-boundary point k = (0, 0, 0.5) (one valley, 0.03 eV lower) and at the zone-boundary point k = (0, 0.5, 0.5) (one valley, 0.24 eV lower). Here k is in the reciprocal axes of the conventional cell. Valleys with a barrier of under 15 meV between them count as one. Where two bands cross, the interpolation can make the crossing look like a valley.", "The sums count the calculated bands' states within 1.2 eV of the band edges, with BoltzTraP2's limit on the Fermi function's argument (fd._FD_XMAX) set to 60. For the second set, our script finds the mean squared velocity at each energy in bins of 0.005 meV, on up to eight randomly shifted k-meshes.", "BoltzTraP2 interpolated the bands from 810 k-points that symmetry leaves distinct, and misses further points near the edges by about 1 meV. The crystal's lattice planes lie up to 11.8 Å apart, so each k-point near a band edge was put on a line of 16 across the zone, at right angles to those planes. As a check, the sums were repeated with lines of half as many, and with a Fourier series that is smoother from one line to the next, each time with other random shifts. That changes the given tables of Seebeck coefficients and conductivities by 2% or less, with a coefficient's size taken as at least 86 μV/K and at most 500.", "The remaining notes are on the crystal's structure and ground state.", "The crystal's relaxation began in space group Pba2 with 40 atoms in the primitive cell, and ended within 0.03 Å of a smaller cell in that group."]}, "run_times": {"this_property": ["r²SCAN+SOC single point with band energies, 7 runs (20 atoms, 32 k-points): from 38 s (bands at 8 k-points) to 1.9 min (bands at 80 k-points) on 16 vCPUs (Intel Xeon), summing to 8.1 min.", "Gaussian-process model of a hybrid's correction to the bands, 3 runs: 1 to 2 s each on 4 vCPUs (Intel Xeon), summing to 5 s.", "HSE06+SOC single point with band energies, 4 runs (20 atoms, 18 k-points, light settings): from 1.9 min (bands at 6 k-points) to 3.8 min (bands at 9 k-points) on 32 vCPUs (Intel Xeon), summing to 11 min.", "r²SCAN+SOC single point with band energies, 8 runs (20 atoms, 32 k-points): from 92 s (bands at 75 k-points) to 3.1 min (bands at 74 k-points) on 16 vCPUs (Intel Xeon), summing to 18 min.", "BoltzTraP2, band interpolation and Boltzmann transport, 3 runs (20 atoms, 30 bands): from 31 s (430 irreducible k-points) to 42 s (810 irreducible k-points) on 4 vCPUs (AMD EPYC), summing to 1.8 min.", "BoltzTraP2, band interpolation and search for valleys (20 atoms, 30 bands, 218 irreducible k-points): 3 s on 4 vCPUs (AMD EPYC).", "Together these used 13 vCPU-hours."]}}